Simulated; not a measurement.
{"material": "amorphous SiO₂/largely crystalline HfO₂ with an oxide layer of 75% Na and 25% Ti", "family": "dipole layers between amorphous silica and largely crystalline hafnia", "design": {"dopant": "Ti", "codopant": "Na", "share": 75}, "added_cations_1e14_per_cm2": {"Na": 5.44, "Ti": 1.81}, "method": "Learned potentials made this structure. NEP89 quenched the two films, and PET-MAD relaxed them, and then, with every mass set to 25 u, melted the middle of the stack at 5000 K, held it at 3200 K for 4.5 ps, cooled it to 1400 K in 9 ps and then to 100 K, and relaxed it. r²SCAN at 500 eV (PAW, Γ point, dipole correction) then relaxed it for up to 12 steps, towards 0.12 eV/Å. Atoms tagged 0 stayed where the potentials put them, and those tagged 2 moved as one body. The undoped stacks' and crystalline oxides' values were calculated beforehand in the DFT code, with the same PAW files. A threshold shift is the vacuum step of a blank, which is the same stack with a layer of HfO₂, less this stack's.", "check_against_measurements": "This method missed its check: for six elements, differences between mean shifts were 0.32 V off, where 0.25 was allowed and predicting no change gives 0.44. That supports a large change's direction, and not its size. The other quantities are unchecked. No measured shift was compared for Na. Measured with Ti alone, in other stacks: about +0.25 V for 1 nm of its oxide (Maeng et al., Applied Physics Letters 96, 082905, 2010).", "limits": "There is no silicon channel, gate metal or fixed charge, and the layer was put at the interface by hand. The potentials have no explicit long-range electrostatics. PET-MAD's energies favour large dipoles more than r²SCAN's do, so it probably exaggerates differences between layers. The slab's free faces can set its gap. The melt's height is fixed by an assumed volume for each oxide, which the added thickness mostly repeats.", "note": "This is one small glass. Its step scatters from glass to glass by 0.6 to 1.2 V, depending on the layer, so only the mean of many is a prediction. A state's shares are as the DFT code divides it among the atoms, and another division would give other shares.", "zero_of_the_shifts": "The blank only adds HfO₂ to HfO₂, which should shift nothing, yet its vacuum step lies 0.26 ± 0.05 V from that of the stack with no layer, for an unknown cause. So the zero of these shifts is unsure by about that much, and those from the blank were mostly more negative than the measured ones.", "threshold_shift_of_all_cells_V": {"mean": -1.309, "standard_error": 0.075, "cells": 128, "mean_from_the_stack_with_no_layer": -1.045}, "r2SCAN": {"vacuum_step_hafnia_less_silica_eV": 0.582, "slab_gap_eV": 2.36, "highest_filled_state_shares": {"O": 0.95, "Si": 0.0, "Hf": 0.04, "Na": 0.0, "Ti": 0.0}, "lowest_empty_state_shares": {"O": 0.2, "Si": 0.03, "Hf": 0.0, "Na": 0.0, "Ti": 0.77}, "threshold_shift_V": -1.753, "largest_force_left_eV_per_angstrom": 0.102, "dopants": {"Na": {"effective_coordination_number": 3.99, "oxygen_bond_angstrom": 2.352, "share_of_its_oxygens_on_Si": 0.58, "share_of_its_oxygens_on_Hf": 0.47}, "Ti": {"effective_coordination_number": 3.83, "oxygen_bond_angstrom": 1.825, "share_of_its_oxygens_on_Si": 0.75, "share_of_its_oxygens_on_Hf": 0.25}}, "Si_O_Si_bridges": 42, "oxygens_on_one_Si": 12, "O_O_bonds": 0}, "structure_from_the_learned_potentials": {"cell_angstrom": [10.5, 10.5, 28.0], "elements": "O O O O O Si Si O O O O O O O Si O O Si O O O Si Si Si Si O O Si O O O Si O Si O O O O O O O Si O O O Si O Si O O Si Si O O Si O Si O O Si Si O O O Si O Si O O Si O Si Hf Hf Hf Hf Hf O O O O Hf O O Hf O Hf Hf Hf O O O O Hf O Hf O O O O O O O O O O O O O O O Hf Hf O Hf O Hf O O O Hf O Hf O O O O Hf O Hf O Hf Hf Hf O O O O O O O O O Hf O Na O Na Ti Ti Na O O Na Na Na O O O", "tags": "111011110011111000011110100010110000011011011000010000010010110001100001212121212122212122111222111222212211211212212212111122111111212212212211111111111111111", "positions_angstrom": [[6.151, 9.699, 14.181], [2.7, 7.974, 10.454], [2.419, 4.736, 9.827], [6.349, 4.383, 5.595], [6.922, 8.856, 9.238], [1.245, 8.641, 14.44], [2.257, 4.11, 11.352], [7.674, 7.088, 11.139], [3.03, 7.819, 5.947], [0.044, 4.913, 8.326], [10.099, 0.289, 9.795], [6.336, 2.982, 12.662], [7.341, 9.546, 11.728], [7.673, 4.481, 10.685], [5.937, 9.437, 12.619], [4.617, 9.996, 6.116], [5.6, 1.878, 5.601], [1.66, 4.864, 8.382], [2.139, 3.711, 7.35], [2.928, 4.904, 12.569], [10.273, 8.316, 14.026], [6.314, 3.691, 11.289], [2.485, 9.042, 9.273], [7.954, 4.515, 5.86], [6.854, 5.862, 10.5], [3.749, 8.804, 8.296], [10.024, 2.492, 7.281], [2.183, 3.877, 5.729], [5.746, 2.708, 10.11], [4.959, 3.397, 7.675], [2.508, 10.396, 10.297], [0.071, 3.184, 12.825], [3.728, 3.622, 5.299], [8.817, 10.15, 5.996], [9.662, 0.844, 5.264], [1.021, 2.878, 5.133], [1.15, 9.013, 8.294], [5.491, 5.195, 11.158], [6.364, 6.35, 9.01], [2.187, 6.271, 7.787], [0.661, 4.116, 11.597], [2.553, 1.558, 10.136], [5.723, 0.973, 8.074], [9.396, 8.51, 9.816], [4.253, 3.533, 14.76], [6.803, 7.678, 8.146], [1.872, 5.429, 5.32], [10.202, 9.527, 8.778], [5.679, 7.827, 6.977], [4.712, 10.428, 12.058], [5.149, 3.364, 6.047], [10.038, 2.383, 5.653], [9.385, 9.998, 7.497], [8.171, 4.303, 7.475], [5.798, 0.552, 6.492], [3.54, 1.75, 8.928], [9.48, 3.697, 8.223], [8.848, 3.365, 5.113], [10.046, 1.866, 11.924], [4.233, 8.568, 6.782], [7.914, 8.586, 10.534], [9.186, 2.857, 9.575], [7.244, 10.468, 6.112], [8.555, 5.945, 5.343], [9.135, 7.288, 6.062], [1.142, 2.183, 9.718], [5.055, 2.24, 8.769], [8.223, 7.359, 7.421], [0.26, 7.228, 6.24], [1.817, 6.752, 6.275], [8.934, 8.699, 5.261], [10.167, 1.805, 10.3], [0.897, 1.334, 22.451], [4.891, 4.87, 18.8], [3.492, 3.085, 21.366], [10.019, 8.459, 18.727], [8.74, 6.584, 21.342], [3.874, 3.141, 19.263], [2.375, 4.833, 21.07], [4.328, 0.419, 16.553], [7.62, 4.835, 21.058], [5.833, 4.36, 15.811], [4.862, 3.089, 22.839], [7.305, 10.079, 22.876], [6.157, 1.333, 22.462], [9.052, 10.081, 19.269], [3.493, 6.586, 21.363], [7.839, 2.241, 17.378], [8.738, 10.084, 21.341], [2.049, 3.082, 22.887], [8.922, 6.641, 19.252], [6.207, 6.463, 18.77], [7.775, 0.662, 15.942], [6.157, 4.834, 22.459], [10.107, 3.084, 22.817], [0.901, 4.832, 22.452], [1.412, 2.818, 13.749], [6.779, 6.066, 15.708], [0.89, 6.471, 18.198], [4.902, 1.341, 20.88], [4.902, 8.335, 20.879], [7.306, 6.584, 22.873], [2.047, 6.585, 22.879], [3.956, 9.99, 19.226], [7.621, 8.334, 21.055], [10.149, 1.338, 20.861], [6.174, 3.746, 17.754], [8.834, 3.078, 19.165], [10.15, 8.338, 20.863], [9.823, 1.67, 17.122], [6.321, 8.575, 17.37], [6.158, 8.332, 22.457], [7.737, 6.684, 17.37], [7.305, 3.086, 22.875], [0.901, 8.335, 22.45], [3.629, 6.532, 19.225], [3.49, 10.088, 21.362], [4.861, 10.088, 22.834], [9.037, 8.136, 17.024], [2.046, 10.085, 22.883], [2.485, 9.998, 16.95], [0.948, 3.402, 18.645], [4.404, 1.332, 18.573], [6.318, 1.034, 18.024], [10.108, 6.586, 22.817], [4.861, 6.586, 22.839], [2.362, 1.285, 17.921], [4.89, 8.117, 18.754], [3.496, 8.231, 17.288], [2.441, 6.423, 16.956], [5.06, 8.058, 12.267], [10.126, 4.856, 18.741], [8.738, 3.085, 21.343], [0.389, 1.507, 18.721], [2.374, 1.337, 21.067], [10.149, 4.833, 20.864], [7.349, 3.148, 15.665], [2.376, 8.338, 21.069], [4.9, 4.839, 20.88], [0.985, 9.731, 18.256], [10.105, 10.09, 22.816], [7.621, 1.334, 21.064], [9.002, 5.07, 17.121], [6.174, 10.155, 16.191], [1.817, 4.919, 15.633], [9.594, 9.976, 15.667], [2.96, 2.564, 11.364], [10.413, 3.496, 15.811], [3.493, 8.962, 11.905], [2.632, 4.115, 14.285], [9.315, 6.212, 14.263], [2.338, 8.891, 13.192], [4.18, 5.293, 16.947], [7.954, 2.079, 13.844], [4.496, 1.858, 13.178], [4.067, 6.309, 9.759], [1.93, 7.544, 15.419], [9.494, 3.834, 13.744], [1.41, 10.058, 15.302]]}, "structure_after_r2SCAN": {"cell_angstrom": [10.5, 10.5, 28.0], "elements": "O O O O O Si Si O O O O O O O Si O O Si O O O Si Si Si Si O O Si O O O Si O Si O O O O O O O Si O O O Si O Si O O Si Si O O Si O Si O O Si Si O O O Si O Si O O Si O Si Hf Hf Hf Hf Hf O O O O Hf O O Hf O Hf Hf Hf O O O O Hf O Hf O O O O O O O O O O O O O O O Hf Hf O Hf O Hf O O O Hf O Hf O O O O Hf O Hf O Hf Hf Hf O O O O O O O O O Hf O Na O Na Ti Ti Na O O Na Na Na O O O", "tags": "111011110011111000011110100010110000011011011000010000010010110001100001212121212122212122111222111222212211211212212212111122111111212212212211111111111111111", "positions_angstrom": [[6.14, 9.853, 14.091], [2.71, 7.96, 10.436], [2.448, 4.711, 9.791], [6.349, 4.383, 5.595], [6.93, 8.865, 9.22], [1.185, 8.757, 14.358], [2.246, 4.112, 11.32], [7.689, 7.105, 11.131], [3.03, 7.819, 5.947], [0.044, 4.913, 8.326], [10.065, 0.28, 9.801], [6.362, 2.918, 12.633], [7.368, 9.593, 11.675], [7.703, 4.48, 10.682], [5.956, 9.501, 12.555], [4.617, 9.996, 6.116], [5.6, 1.878, 5.601], [1.66, 4.864, 8.382], [2.139, 3.711, 7.35], [2.927, 4.993, 12.46], [10.258, 8.382, 13.85], [6.345, 3.68, 11.292], [2.484, 9.042, 9.274], [7.954, 4.515, 5.86], [6.885, 5.861, 10.512], [3.749, 8.804, 8.296], [10.024, 2.492, 7.281], [2.183, 3.877, 5.729], [5.771, 2.732, 10.088], [4.959, 3.397, 7.675], [2.496, 10.391, 10.278], [0.051, 3.264, 12.768], [3.728, 3.622, 5.299], [8.817, 10.15, 5.996], [9.662, 0.844, 5.264], [1.021, 2.878, 5.133], [1.15, 9.013, 8.294], [5.537, 5.192, 11.195], [6.37, 6.357, 9.025], [2.187, 6.271, 7.787], [0.644, 4.142, 11.5], [2.548, 1.552, 10.137], [5.723, 0.973, 8.074], [9.402, 8.49, 9.789], [4.263, 3.617, 14.641], [6.803, 7.678, 8.146], [1.872, 5.429, 5.32], [10.202, 9.527, 8.778], [5.679, 7.827, 6.977], [4.7, 10.43, 11.961], [5.149, 3.364, 6.047], [10.038, 2.383, 5.653], [9.385, 9.998, 7.497], [8.171, 4.303, 7.475], [5.798, 0.552, 6.492], [3.549, 1.753, 8.941], [9.48, 3.697, 8.223], [8.848, 3.365, 5.113], [10.073, 1.893, 11.909], [4.233, 8.568, 6.782], [7.93, 8.597, 10.516], [9.182, 2.846, 9.561], [7.244, 10.468, 6.112], [8.555, 5.945, 5.343], [9.135, 7.288, 6.062], [1.137, 2.146, 9.668], [5.06, 2.242, 8.775], [8.223, 7.359, 7.421], [0.26, 7.228, 6.24], [1.817, 6.752, 6.275], [8.934, 8.699, 5.261], [10.17, 1.801, 10.291], [0.928, 1.353, 22.303], [4.931, 4.907, 18.659], [3.522, 3.103, 21.218], [10.045, 8.462, 18.585], [8.77, 6.603, 21.195], [3.917, 3.175, 19.086], [2.406, 4.852, 20.923], [4.289, 0.449, 16.356], [7.651, 4.854, 20.91], [5.875, 4.46, 15.665], [4.893, 3.107, 22.692], [7.335, 10.097, 22.728], [6.187, 1.351, 22.314], [9.107, 10.114, 19.096], [3.523, 6.605, 21.216], [7.854, 2.343, 17.219], [8.768, 10.103, 21.194], [2.079, 3.1, 22.739], [8.948, 6.641, 19.1], [6.235, 6.516, 18.64], [7.808, 0.714, 15.834], [6.188, 4.853, 22.312], [10.137, 3.102, 22.67], [0.932, 4.85, 22.305], [1.4, 2.96, 13.69], [6.866, 6.136, 15.525], [0.938, 6.463, 18.136], [4.932, 1.359, 20.733], [4.933, 8.353, 20.731], [7.336, 6.603, 22.726], [2.078, 6.603, 22.732], [3.977, 10.002, 19.085], [7.652, 8.352, 20.907], [10.179, 1.356, 20.713], [6.314, 3.936, 17.605], [8.863, 3.082, 19.022], [10.18, 8.357, 20.715], [9.84, 1.741, 16.946], [6.409, 8.672, 17.293], [6.189, 8.35, 22.31], [7.786, 6.666, 17.261], [7.336, 3.104, 22.728], [0.931, 8.354, 22.303], [3.652, 6.573, 19.047], [3.521, 10.106, 21.215], [4.892, 10.106, 22.687], [9.079, 8.098, 16.875], [2.077, 10.104, 22.736], [2.478, 9.955, 16.698], [0.971, 3.387, 18.495], [4.315, 1.344, 18.397], [6.253, 1.183, 17.806], [10.138, 6.604, 22.669], [4.892, 6.604, 22.691], [2.328, 1.243, 17.761], [4.962, 8.17, 18.629], [3.635, 8.268, 17.108], [2.503, 6.529, 16.933], [5.13, 8.081, 12.246], [10.171, 4.849, 18.618], [8.769, 3.104, 21.195], [0.366, 1.501, 18.558], [2.404, 1.355, 20.92], [10.18, 4.851, 20.717], [7.312, 3.185, 15.485], [2.407, 8.357, 20.922], [4.93, 4.858, 20.732], [0.986, 9.688, 18.003], [10.136, 10.109, 22.669], [7.651, 1.352, 20.917], [9.04, 5.037, 16.988], [6.198, 10.249, 16.141], [1.865, 5.173, 15.46], [9.624, 10.046, 15.684], [2.926, 2.564, 11.36], [10.472, 3.613, 15.698], [3.528, 8.92, 11.887], [2.661, 4.24, 14.194], [9.176, 6.324, 14.197], [2.401, 8.768, 13.191], [4.209, 5.334, 16.803], [8.015, 2.017, 13.788], [4.608, 1.739, 13.384], [4.076, 6.275, 9.867], [1.767, 7.882, 15.608], [9.443, 3.919, 13.64], [1.385, 10.252, 15.042]]}, "run_times": ["melt and quench of 2 cells with the learned potential PET-MAD, 64 runs (159 atoms): 2,550 to 6,234 s each on 4 vCPUs (AMD EPYC, Intel Xeon).", "r²SCAN relaxation, 128 runs (159 atoms): 99 to 938 s each on 16 vCPUs (AMD EPYC, Intel Xeon).", "HSE06 single point, 4 runs (159 atoms): 542 to 815 s each on 16 vCPUs (AMD EPYC, Intel Xeon)."]}